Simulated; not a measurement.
{"formula": "Sc4Se2S", "space_group": "Cmmm", "property": "electric field gradients and quadrupole couplings", "method": {"name": "r²SCAN", "program": "dft", "known_error": "In our tests on 74 crystals, 83 quadrupole couplings of various elements lay typically 10% from the measured ones, and within 25% four times in five, though small ones can be far off."}, "notes": ["The gradients are for atoms at rest. Vzz is the tensor's principal value of largest size. A coupling is the size of eQVzz/h, for the isotope's tabulated quadrupole moment Q (Stone, IAEA, INDC(NDS)-0833, 2021). A site's number counts its element's sites in the structure's order."], "caution": "Some of these results are doubtful; see the notes after them.", "structure": {"cell": {"a": 7.479, "b": 10.537, "c": 3.76}, "sites": [["Sc", "4g", 0.2598, 0, 0], ["Sc", "4j", 0, 0.2568, 0.5], ["Se", "4e", 0.25, 0.25, 0], ["S", "2c", 0.5, 0, 0.5]], "relaxed_in": "r²SCAN", "starting_structure": "a calculated one from the Alexandria database"}, "values": {"sites": {"Sc1": {"Vzz_1e21_V_per_m2": -1.39, "asymmetry": 0.01, "Vzz_axis": "along b (towards a neighbouring Se)", "isotope": "45Sc", "quadrupole_coupling_size_MHz": 7.4, "highest_NQR_line_MHz": 1.59}, "Sc2": {"Vzz_1e21_V_per_m2": 0.15, "asymmetry": 0.36, "Vzz_axis": "along a", "isotope": "45Sc", "quadrupole_coupling_size_MHz": 0.789, "highest_NQR_line_MHz": 0.167}, "Se": {"Vzz_1e21_V_per_m2": -1.07, "asymmetry": 0.35}, "S": {"Vzz_1e21_V_per_m2": -0.47, "asymmetry": 0.81, "isotope": "33S", "quadrupole_coupling_size_MHz": 0.794, "highest_NQR_line_MHz": 0.438}}}, "ground_state": {"method": "r²SCAN", "program": "dft", "energy_above_hull_meV_per_atom": 96, "magnetic_order": "none"}, "notes_on_the_results": {"notes": ["At Se and S, a coarser mesh of k-points may change the gradient by up to a quarter, or by 0.04 × 10²¹ V/m² where it is small.", "Where the asymmetry is near 1, Vzz's sign and axis say little."]}, "run_times": {"this_property": ["r²SCAN single point with electric field gradients, 2 runs (7 atoms): 10 s (1,296 k-points) and 16 s (2,662 k-points) on 16 vCPUs (AMD EPYC)."]}}